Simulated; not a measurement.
{"formula": "Li2MgZnCl6", "space_group": "R3", "property": "relaxed structure and formation energy", "method": {"name": "r²SCAN", "program": "dft", "known_error": "On oxides and halides in our tests, it missed measured formation enthalpies by 0.07 eV per atom and volumes by 1% on average. Its competing phases and elements may have used any of our builds. Put on one zero, their energies agreed within 0.13 meV per atom in nine of ten, but about one magnetic run in fifty ended in another state."}, "notes": ["A learned potential took the relaxation's first steps, and DFT finished it. No distortion of lower symmetry was looked for, except any that an order of spins or orbitals brings, so the crystal may be unstable against one.", "The hull is built from a list of measured and predicted phases of these elements, in the same method. Most of those were relaxed by a learned potential and then loosely by DFT, which in a few left the potential's cell as it was.", "A label such as Li1 counts that element's sites, in the structure's order.", "The formation energy is relative to bcc Li, hcp Mg, hcp Zn and Cl₂ molecules.", "Our list of phases has no other structure of this formula, so none was compared.", "The gap of a halide in r²SCAN is typically 25 to 35% too narrow, by our tests."], "structure": {"cell": {"a": 6.274, "c": 17.167}, "sites": [["Li", "3a", 0, 0, 0], ["Li", "3a", 0, 0, 0.497], ["Mg", "3a", 0, 0, 0.6922], ["Zn", "3a", 0, 0, 0.1941], ["Cl", "9b", 0.0236, 0.344, 0.2648], ["Cl", "9b", 0.0265, 0.6761, 0.7662]], "relaxed_in": "r²SCAN", "before_relaxation": {"source": "a calculated one from the Alexandria database", "space_group": "R3", "cell": {"a": 6.346, "c": 17.297}, "sites": [["Li", "3a", 0, 0, 0], ["Li", "3a", 0, 0, 0.496], ["Mg", "3a", 0, 0, 0.6921], ["Zn", "3a", 0, 0, 0.1949], ["Cl", "9b", 0.0251, 0.3462, 0.2636], ["Cl", "9b", 0.0276, 0.6766, 0.7647]]}}, "values": {"formation_energy_eV_per_atom": -1.852, "energy_above_hull_meV_per_atom": 43, "cohesive_energy_eV_per_atom": 3.26, "band_gap_eV": 4.86, "gap_is_direct": false, "least_direct_gap_eV": 4.89, "density_g_per_cm3": 2.69, "volume_Å3_per_atom": 19.51, "magnetic_order": "none", "dimensions_of_bonding": 3, "is_polar": true, "nearest_neighbours_Å": {"Zn–Cl": 2.42, "Li–Cl": 2.47, "Mg–Cl": 2.47}, "neighbours": {"Li1": "6 Cl (3 at 2.50 and 3 at 2.60 Å) [LiCl₆ octahedron, angles 81 to 100°]", "Li2": "6 Cl (3 at 2.47 and 3 at 2.64 Å) [LiCl₆ octahedron, angles 81 to 102°]", "Mg": "6 Cl (3 at 2.47 and 3 at 2.56 Å) [MgCl₆ octahedron, angles 84 to 96°]", "Zn": "6 Cl (3 at 2.42 and 3 at 2.54 Å) [ZnCl₆ octahedron, angles 84 to 97°]", "Cl1": "1 Zn at 2.42 Å, 2 Li at 2.50 and 2.64 Å and 1 Mg at 2.56 Å", "Cl2": "2 Li at 2.47 and 2.60 Å, 1 Mg at 2.47 Å and 1 Zn at 2.54 Å"}, "shortest_distances_of_other_pairs_Å": {"Li–Zn": 3.33, "Li–Mg": 3.35}, "lowest_mixture_of_other_formulas": [{"formula": "Li2MgCl4", "space_group": "Imma", "share_of_atoms": 0.7, "formation_energy_eV_per_atom": -2.116, "structure_is_from": "the Materials Project"}, {"formula": "ZnCl2", "space_group": "I-42d", "share_of_atoms": 0.3, "formation_energy_eV_per_atom": -1.381, "structure_is_from": "the Materials Project"}], "energy_above_that_mixture_meV_per_atom": 43}, "notes_on_the_results": {"notes": ["Through its 6 Cl, Li1 shares a face with 1 Zn, edges with 3 Mg, and corners with 6 Li (Li–Cl–Li 130°) and 3 Zn. Through its 6 Cl, Li2 shares a face with 1 Mg, edges with 3 Zn, and corners with 6 Li (Li–Cl–Li 130°) and 3 Mg. Through its 6 Cl, Mg shares a face with 1 Li, edges with 3 Li, and corners with 3 Li and 6 Zn. Through its 6 Cl, Zn shares a face with 1 Li, edges with 3 Li, and corners with 3 Li and 6 Mg.", "No moments survive from a start with parallel spins.", "The band gap is indirect, from a point near k = (0.17, 0.13, 0.07) to Γ. At their nearest, the two edges' k-points lie 0.29 Å⁻¹ apart. The least direct gap lies at Γ. Here k is in the reciprocal axes of the conventional cell."]}, "run_times": {"relaxation_and_ground_state": ["The learned potential PET-MAD, first guess at the structure, which DFT may not use (10 atoms): 13 s on 4 vCPUs (AMD EPYC).", "r²SCAN single point, 2 runs (10 atoms): 17 s (4×4×4 k-mesh, spin-polarised) and 25 s (6×6×6 k-mesh) on 4 vCPUs (Intel Xeon).", "r²SCAN relaxation (10 atoms, 4×4×4 k-mesh, 4 steps): 10 s on 4 vCPUs (Intel Xeon).", "r²SCAN single point with band energies, 2 runs (10 atoms, 4×4×4 k-mesh): 15 s (bands at 69 k-points) and 16 s (bands at 18 k-points) on 4 vCPUs (Intel Xeon).", "Together these used 6.4 vCPU-minutes."]}}